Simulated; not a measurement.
{"formula": "BaZn(SeO3)2", "space_group": "P2_1/c", "property": "effective masses", "method": {"name": "r²SCAN without spin–orbit coupling or phonons, as the bare bands' conductivity masses, averaged over each edge's carriers at 300 K", "program": "The DFT code and BoltzTraP2 26.3.1", "known_error": "We have no test on bands as narrow as its holes', whose masses depend strongly on the functional, and whose real carriers often hop as small polarons, while in our tests the electrons' masses of 12 semiconductors were 8% off HSE06's."}, "notes": ["A carrier's mass is the harmonic mean over directions.", "The distance to the next band is the least at one k-point, among the states within 0.1 eV of the edge.", "Coordinates of k are in the reciprocal axes of the conventional cell.", "The remaining notes are on the crystal's structure and ground state.", "The gap in r²SCAN is typically 20 to 30% too narrow, by our tests."], "caution": "The crystal's structure or ground state is in some doubt; see the notes after the results.", "structure": {"cell": {"a": 5.552, "b": 16.6, "c": 8.53, "beta": 123.26}, "sites": [["Ba", "4e", 0.0237, 0.2186, 0.1482], ["Zn", "4e", 0.2616, 0.0806, 0.9044], ["Se", "4e", 0.2852, 0.5661, 0.1701], ["Se", "4e", 0.4508, 0.6326, 0.8362], ["O", "4e", 0.0849, 0.6491, 0.6904], ["O", "4e", 0.1079, 0.6533, 0.1036], ["O", "4e", 0.191, 0.5298, 0.3184], ["O", "4e", 0.3667, 0.0928, 0.1638], ["O", "4e", 0.4548, 0.2179, 0.5408], ["O", "4e", 0.4563, 0.1521, 0.8225]], "relaxed_in": "r²SCAN", "starting_structure": "a calculated one from the Materials Project"}, "values": {"electron_mass_mₑ": 2.7, "electron_masses_by_direction_mₑ": {"at 10° from c": 1.5, "at 10° from the normal to the bc plane": 2.9, "along b": 9.6}, "electron_density_of_states_mass_mₑ": 4.4, "effective_density_of_conduction_states_at_300_K_per_cm3": 2.3e+20, "conduction_bottom_at": "near k = (0.26, 0, −0.6)", "distance_to_the_next_conduction_band_eV": 0.0, "hole_mass_mₑ": 6.5, "hole_masses_by_direction_mₑ": {"at 15° from [101]": 3.0, "at 13° from [10−1]": 14, "along b": 17}, "hole_density_of_states_mass_mₑ": 8.5, "effective_density_of_valence_states_at_300_K_per_cm3": 6.2e+20, "valence_top_at": "near k = (0.41, 0.08, −0.36)", "distance_to_the_next_valence_band_eV": 0.0}, "ground_state": {"method": "r²SCAN", "program": "dft", "energy_above_hull_meV_per_atom": 0, "magnetic_order": "none"}, "notes_on_the_results": {"notes": ["The remaining notes are on the crystal's structure and ground state.", "Learned potentials relaxed some other structures of this formula and put them higher, and DFT didn't calculate them, so one may still be lower."]}, "run_times": {"this_property": ["r²SCAN single point with band energies, 6 runs (40 atoms, 16 k-points): from 8 s (bands at 2 k-points) to 1.7 min (bands at 264 k-points) on 16 vCPUs (AMD EPYC), summing to 7.2 min.", "BoltzTraP2, band interpolation and Boltzmann transport (40 atoms, 12 bands, 510 irreducible k-points): 5 s on 4 vCPUs (AMD EPYC).", "Together these used 1.9 vCPU-hours."]}}